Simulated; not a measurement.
{"formula": "Cu4O(PO4)2", "space_group": "P-1", "property": "pair of antisites", "of": {"defect": "O and P on each other's sites", "ends_as": "another defect, in which an exchanged atom lies far from the site that it was given", "charge": 0}, "method": {"name": "r²SCAN supercell, relaxed in a fixed cell", "program": "dft", "known_error": "It wasn't checked against measurement; in our tests larger cells changed it by up to 0.52 eV, and may change it by more where the two atoms aren't neighbours or leave their sites."}, "notes": ["Two nearby atoms of unlike elements, from among O and P, were exchanged in an antiferromagnetic supercell of 120 atoms that repeats every 10.1 Å, and all atoms were relaxed in the fixed cell.", "Only the neutral defect was calculated, though in a crystal with a gap a charged one may cost less.", "An element's sites are numbered in the order in which the structure lists them.", "The remaining notes are on the crystal's structure and ground state.", "r²SCAN can choose the wrong magnetic order, or give one to a crystal that really has none."], "caution": "Some of these results are doubtful; see the notes after them.", "values": {"energy_to_exchange_two_nearby_atoms_eV": 10.03}, "structure": {"cell": {"a": 6.252, "b": 7.567, "c": 8.038, "alpha": 99.77, "beta": 112.16, "gamma": 97.9}, "sites": [["Cu", "2i", 0.0898, 0.3778, 0.2393], ["Cu", "2i", 0.1494, 0.8815, 0.5876], ["Cu", "2i", 0.3434, 0.8253, 0.0635], ["Cu", "2i", 0.3876, 0.6076, 0.7601], ["P", "2i", 0.1281, 0.239, 0.8481], ["P", "2i", 0.5003, 0.284, 0.5777], ["O", "2i", 0.0131, 0.0856, 0.6656], ["O", "2i", 0.0203, 0.7735, 0.0372], ["O", "2i", 0.1488, 0.4296, 0.8065], ["O", "2i", 0.2016, 0.776, 0.7971], ["O", "2i", 0.2476, 0.2925, 0.4628], ["O", "2i", 0.3488, 0.7199, 0.537], ["O", "2i", 0.3715, 0.2078, 0.9704], ["O", "2i", 0.383, 0.5312, 0.2641], ["O", "2i", 0.4914, 0.8756, 0.328]], "relaxed_in": "r²SCAN", "starting_structure": "a measured one from the Crystallography Open Database"}, "ground_state": {"method": "r²SCAN", "program": "dft", "energy_above_hull_meV_per_atom": 11, "magnetic_order": "antiferromagnetic"}, "notes_on_the_results": {"notes": ["Those differ slightly, which adds to the error of any difference between the runs, and can by itself fail a check.", "The cheapest pair that stays exchanged is O4–P1 (3.57 Å), whose exchange takes 10.03 eV.", "The exchanged P ends 1.5 Å and the exchanged O ends 0.8 Å from the site that it was given, so the energy is that of what the swap turns into, and not of a plain pair of antisites. The distances that shorten by 0.4 Å or more, to under 3.6 Å, are 1 O–P from 3.18 to 1.52 Å, 1 O–P from 2.94 to 1.53 Å, 1 Cu–O from 2.84 to 2.31 Å, 2 Cu–O from 3.12 to 2.51 Å, 1 Cu–P from 3.54 to 3.12 Å, 1 Cu–O from 3.11 to 2.62 Å and 20 more, which may include new bonds. In all, 1 Cu, 3 O and 1 P move by 0.6 to 1.5 Å.", "The crystal's gap in r²SCAN is 1.31 eV, and the swap leaves 3.0 electrons in it, about 0.7 eV above the valence band. Its empty levels lie down to about 0.2 eV under the conduction band, and further filled levels lie up to about 0.2 eV above the valence band.", "A learned potential (PET-OMat) gave DFT its first guesses, and looked for other minima only for other pairs. Also relaxed: O4–P2 (4.19 Å), 1.56 eV higher; O2–P1 (4.14 Å), 1.66 eV higher; O4–P2 (4.09 Å), 1.82 eV higher; O6–P2 (3.59 Å), 1.86 eV higher; O5–P2 (3.49 Å), 3.05 eV higher; O9–P2 (3.37 Å), 3.41 eV higher; O8–P2 (3.31 Å), 4.42 eV higher. The calculation didn't finish for O7–P1 (1.54 Å) and O8–P2 (1.59 Å), which might be lower. O3–P1 (1.53 Å), O2–P1 (1.54 Å), O9–P2 (1.53 Å), O6–P2 (1.55 Å), O1–P1 (1.55 Å) and O5–P2 (1.52 Å) don't count, since on relaxing one of the two atoms goes back to its own site. But the exchange of O2–P1 (1.54 Å) then leaves another defect, with an atom of O 1.2 Å from the nearest O site. That takes only about 5.4 eV, on the relaxation's k-points and with no further check, so the crystal may disorder more easily than its swap suggests. Further pairs were relaxed only with that potential, which puts O9–P1 (3.50 Å), O1–P2 (3.59 Å), O3–P2 (3.67 Å) and 18 more higher, though it can misrank them. The relaxation kept any symmetry that the pair has, which may be all that stops its atoms from going back.", "The remaining notes are on the crystal's structure and ground state.", "Without a U, the gap in r²SCAN of a compound with moments on an open d shell can be several times too narrow."]}, "run_times": {"this_property": ["The learned potential PET-OMat, relaxations of a supercell with an antisite pair, 2 runs (120 atoms): 6.0 min (12 defect positions) and 8.3 min (25 defect positions) on 16 vCPUs.", "r²SCAN relaxation in a fixed cell, 13 runs (120 atoms, 8 k-points, spin-polarised): from 2.7 min (6 steps) to 27 min (24 steps) on 16 vCPUs, summing to 2.0 h.", "r²SCAN relaxation in a fixed cell, with its SCF unconverged, 3 runs (120 atoms, 8 k-points, spin-polarised): from 61 min to 4.3 h (14 steps) on 16 vCPUs (Intel Xeon), summing to 7.4 h.", "r²SCAN relaxation in a fixed cell (120 atoms, 8 k-points, spin-polarised, 35 steps): 6.0 h on 32 vCPUs (AMD EPYC).", "r²SCAN relaxation in a fixed cell, 3 runs (120 atoms, 8 k-points, spin-polarised): from 3.8 h (34 steps) to 5.9 h (46 steps) on 16 vCPUs (Intel Xeon), summing to 14 h.", "r²SCAN relaxation in a fixed cell, unfinished, 2 runs (120 atoms, 8 k-points, spin-polarised): 7.5 h each on 32 vCPUs (Intel Xeon).", "r²SCAN single point, 9 runs (spin-polarised): from 19 s (60 atoms, 16 k-points) to 7.5 min (120 atoms, 18 k-points) on 16 vCPUs (Intel Xeon), summing to 27 min.", "Together these used 1059 vCPU-hours.", "Its runs, timed or not, include those on the perfect crystal."]}}